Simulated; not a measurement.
{"formula": "La2Pd6AuB", "space_group": "C2/m", "property": "Mössbauer parameters", "of": {"nucleus": "197Au"}, "method": {"name": "r²SCAN", "program": "dft", "known_error": "Those of linear gold(I) were 11 to 38% too small, and those of square-planar gold(III) up to 1.9 mm/s off, most of all where the measured one is near zero."}, "notes": ["Spin–orbit coupling is left out, which can move the gradients at and beside Au. In our tests it moved some heavy elements' by next to nothing, and Bi's in Bi₂Se₃ by over half.", "The line was fitted to shifts from −1.47 to +2.45 mm/s, so one outside that range may be further off."], "values": {"sites": {"Au": {"isomer_shift_mm_per_s": null, "quadrupole_splitting_mm_per_s": -4.23, "Vzz_1e21_V_per_m2": -39.7, "asymmetry": 0.16, "Vzz_axis": "at 32° to its shortest bond (to Pd)"}}}, "structure": {"cell": {"a": 9.766, "b": 5.726, "c": 7.467, "beta": 114.28}, "sites": [["La", "4i", 0.264, 0, 0.8242], ["Pd", "4i", 0.2786, 0, 0.2999], ["Pd", "8j", 0.0439, 0.243, 0.3343], ["Au", "2a", 0, 0, 0], ["B", "2d", 0, 0.5, 0.5]], "relaxed_in": "r²SCAN", "starting_structure": "a calculated one from the Alexandria database"}, "ground_state": {"method": "r²SCAN", "program": "dft", "energy_above_hull_meV_per_atom": 34, "magnetic_order": "none"}, "notes_on_the_results": {"notes": ["The parameters are for atoms at rest. Velocities are for the γ ray of 77.3 keV. The splitting has the sign of eQVzz, for the ground level's tabulated quadrupole moment Q of +547 mb (Stone, IAEA, INDC(NDS)-0833, 2021).", "At Au the isomer shift comes out as +4.08 mm/s.", "By Löwdin's projections in the DFT code, Au's d orbitals hold 9.66 electrons, and dxy + dx²−y² − (dxz + dyz)/2 − dz² is +0.03, with z along the axis of Vzz. These counts move charge from anions to cations, so they compare only between sites with like neighbours, and to about 0.03 electron. A positive imbalance makes Vzz more positive, but uneven p orbitals, which aren't counted, often outweigh it.", "The isomer shift is against a source in Pt, from the density at the nucleus by a straight line that is fitted to the measured shifts of 12 sites. It misses those by nearly a fifth of their range, so the shift isn't given as a value."]}, "run_times": {"this_property": ["r²SCAN single point with electric field gradients (10 atoms, 2,160 k-points): 42 s on 16 vCPUs (Intel Xeon).", "r²SCAN single point with electric field gradients on a coarser k-mesh as a check (10 atoms, 968 k-points): 3.1 min on 4 vCPUs (Intel Xeon).", "r²SCAN single point (10 atoms, 486 k-points): 20 s on 16 vCPUs (AMD EPYC).", "Together these used 29 vCPU-minutes."]}}